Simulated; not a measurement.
{"material": "Sb(0001) on ZrO₂(101) (tetragonal zirconia structure)", "family": "metal films on oxides and halides", "design": {"metal": "Sb(0001)", "substrate": "t-ZrO2(101)"}, "interface": "Sb(0001) on ZrO₂(101) (tetragonal zirconia structure)", "metal_structure": "α-arsenic", "model": "A clean film on a clean face, at 0 K. It is strained to a common cell with at least six of its atoms to a layer, and never to a smaller one or a multiple of that, even where the two lattices match, so it usually meets the face at many different sites. The work of adhesion is the work to part them, or twice the metal's surface energy if that is less. The contact angle follows from it by the Young–Dupré equation.", "method": "r²SCAN+rVV10 with PAW at 450 eV, in the DFT code. The learned potential PET-MAD searched for the face's reconstruction and the film's placing, and DFT relaxed the lowest that it found, with the ceramic's lower half held and the film's outer layers rigid. There is no dipole correction. Each material's crystal and surface energy, and an insulator's band edges, were calculated once beforehand, and aren't among this design's timed runs.", "check_against_measurements": {"summary": "The work of adhesion was compared with published wetting, mostly read at second hand (Harding 1970, Ogino 1973, Li 1992, Gladkikh 2015, and others). Nearly all is of liquid drops, whose works were divided by 0.78, the median ratio of the liquids' measured tensions to the calculated surface energies. On 46 pairs, changes were 0.73 J/m² off, against 0.84 for predicting none, but changes of substrate alone were no better than predicting none, and Fe, Co and Ni on silica came out about 1 J/m² too low. So the least change is supported only for a change of metal. A single contact angle, fitted to all pairs, does better, at 0.60. Pairs that reacted in the laboratory were left out, though some are allowed here, such as Ti on MgO. The angle was not scored, and the height and the barrier are unchecked. Three pairs that were found later, on Y₂O₃ and BaTiO₃, were missed by 0.4 to 0.6 J/m², and leave those figures nearly as they are. Only 16 of the listed crystals were compared, so the rest are unchecked, as are films of Sb, Bi and compounds.", "properties": {"work of adhesion": {"bar": "missed, with an error in a change of 0.73 J/m² where at most 0.45 was allowed, and 73% of signs right where 80% were needed", "least_change_taken_as_resolved": "0.8 J/m²"}}, "failed": {"a work of adhesion's change between two substrates": "an error in a change of 0.68 J/m², against a bar of 0.45 and 0.60 for predicting no change"}}, "warnings": ["To fit the cell, the film is strained by over 7% in one direction, far more than a thick film would hold. The work to part is that strained film's, while the metal's surface energy, which sets the contact angle and caps the work of adhesion, is the unstrained one."], "work_of_adhesion_J_per_m2": 0.32, "work_to_part_J_per_m2": 0.32, "work_to_part_before_sides_relax_J_per_m2": 0.33, "work_to_part_by_PET_MAD_J_per_m2": 0.13, "given_back_as_sides_relax_J_per_m2": {"film": 0.0, "ceramic": 0.01}, "contact_angle_degrees": 86, "metal_surface_energy_J_per_m2": 0.3, "ceramic_surface_energy_mean_of_both_faces_J_per_m2": 1.48, "first_layer_above_highest_ceramic_atom_angstrom": 2.83, "first_layer_to_nearest_ceramic_atom": {"Sb–O": {"least_angstrom": 3.23, "mean_angstrom": 3.34, "film_atoms": 7, "film_atoms_near_the_least": 7, "near_means_within_angstrom": 0.35}, "Sb–Zr": {"least_angstrom": 3.75, "mean_angstrom": 4.0, "film_atoms": 7, "film_atoms_near_the_least": 5, "near_means_within_angstrom": 0.35}}, "in_the_top_angstrom_of_a_cell_of_the_bare_face": "2 O and 2 Zr", "area_angstrom2": 113.6, "film_principal_strains": [0.0764, -0.0707], "angle_as_laid_between_film_shortest_in_plane_bond_and_face_shortest_repeat_degrees": 26.7, "k_mesh": [4, 2, 1], "electron_barrier_with_HSE06_edges_eV": 1.98, "ceramic_HSE06_gap_on_its_mesh_eV": 5.71, "barrier_range_over_the_middle_atoms_eV": 0.3, "barrier_definition": "The bulk's HSE06 conduction edge, lined up on the electrostatic potential at the slab's middle atoms, less the slab's r²SCAN+rVV10 Fermi level. The range is the span of those atoms' line-ups. That span is between single sites of a thin, relaxed slab, and isn't the mean's error. In 173 test designs the innermost atoms alone moved the mean by at most about 0.25 eV.", "bulk_HSE06_and_r2SCAN_edges_seconds_on_16_CPUs": 43, "crystals": ["Sb is indexed in R-3m, with a = 4.328 Å, c = 11.344 Å, as DFT relaxed it. It started from the Crystallography Open Database's entry 9009655, which PET-MAD relaxed first."], "structure_relaxed_by_PET_MAD": {"cell_angstrom": [[-6.321, 3.593, 0.0], [-6.321, -14.374, 0.0], [0.0, 0.0, 30.838]], "elements": ["O", "O", "O", "O", "O", "O", "O", "O", "O", "O", "Zr", "Zr", "Zr", "Zr", "Zr", "Zr", "Zr", "Zr", "Zr", "Zr", "O", "O", "O", "O", "O", "O", "O", "O", "O", "O", "O", "O", "O", "O", "O", "O", "O", "O", "O", "O", "Zr", "Zr", "Zr", "Zr", "Zr", "Zr", "Zr", "Zr", "Zr", "Zr", "O", "O", "O", "O", "O", "O", "O", "O", "O", "O", "O", "O", "O", "O", "O", "O", "O", "O", "O", "O", "Zr", "Zr", "Zr", "Zr", "Zr", "Zr", "Zr", "Zr", "Zr", "Zr", "O", "O", "O", "O", "O", "O", "O", "O", "O", "O", "Sb", "Sb", "Sb", "Sb", "Sb", "Sb", "Sb", "Sb", "Sb", "Sb", "Sb", "Sb", "Sb", "Sb", "Sb", "Sb", "Sb", "Sb", "Sb", "Sb", "Sb", "Sb", "Sb", "Sb", "Sb", "Sb", "Sb", "Sb", "Sb", "Sb", "Sb", "Sb", "Sb", "Sb", "Sb", "Sb", "Sb", "Sb", "Sb", "Sb", "Sb", "Sb"], "positions_angstrom": [[-7.342, -8.796, 5.5], [-7.342, -5.202, 5.5], [-7.342, -1.609, 5.5], [-7.342, -12.389, 5.5], [-1.021, -1.609, 5.5], [-10.836, -10.736, 5.751], [-10.836, -7.143, 5.751], [-4.515, -7.143, 5.751], [-4.515, 0.044, 5.751], [-4.515, -3.549, 5.751], [-11.81, -8.908, 6.36], [-5.489, -8.908, 6.36], [-5.489, -5.314, 6.36], [-5.489, 1.873, 6.36], [-5.489, -1.721, 6.36], [-8.568, -10.854, 6.455], [-8.568, -7.261, 6.455], [-8.568, -3.668, 6.455], [-2.247, -0.074, 6.455], [-2.247, -3.668, 6.455], [-9.403, -8.99, 7.049], [-9.403, -5.397, 7.049], [-3.082, -5.397, 7.049], [-9.403, -12.584, 7.049], [-3.082, -1.803, 7.049], [-6.687, -10.671, 7.276], [-6.687, -7.078, 7.276], [-6.687, -3.484, 7.276], [-0.366, 0.109, 7.276], [-6.687, 0.109, 7.276], [-11.578, -8.886, 8.438], [-5.256, -8.886, 8.438], [-5.256, -5.293, 8.438], [-5.256, 1.894, 8.438], [-5.256, -1.7, 8.438], [-8.82, -10.78, 8.737], [-8.82, -7.187, 8.737], [-8.82, -3.594, 8.737], [-2.499, -0.0, 8.737], [-2.499, -3.594, 8.737], [-9.674, -8.984, 9.327], [-9.674, -5.39, 9.327], [-3.353, -5.39, 9.327], [-3.353, 1.797, 9.327], [-3.353, -1.797, 9.327], [-6.514, -10.78, 9.327], [-6.514, -7.187, 9.327], [-6.514, -3.594, 9.327], [-0.192, 0.0, 9.327], [-6.514, -0.0, 9.327], [-7.38, -8.993, 9.965], [-7.394, -5.389, 9.96], [-7.392, -1.8, 9.953], [-7.401, -12.577, 9.952], [-1.06, -1.8, 9.971], [-10.961, -10.642, 10.246], [-10.947, -7.073, 10.225], [-4.649, -7.051, 10.237], [-4.638, 0.118, 10.223], [-4.626, -3.469, 10.237], [-9.484, -8.825, 11.404], [-9.527, -5.223, 11.369], [-3.182, -5.259, 11.396], [-9.53, -12.442, 11.377], [-3.18, -1.623, 11.388], [-6.756, -10.808, 11.653], [-6.823, -7.197, 11.665], [-6.779, -3.594, 11.658], [-0.491, 0.008, 11.676], [-6.782, -0.028, 11.653], [-7.604, -9.088, 12.221], [-7.668, -5.452, 12.219], [-7.644, -1.88, 12.243], [-7.687, -12.637, 12.246], [-1.3, -1.885, 12.208], [-10.743, -10.717, 12.313], [-10.734, -7.133, 12.298], [-4.419, -7.129, 12.305], [-4.421, 0.053, 12.296], [-4.417, -3.533, 12.306], [-11.623, -8.946, 12.963], [-5.385, -8.943, 12.928], [-5.353, -5.356, 12.919], [-5.395, 1.831, 12.908], [-5.334, -1.76, 12.959], [-8.855, -10.629, 13.176], [-8.927, -6.863, 13.233], [-8.871, -3.41, 13.2], [-2.596, 0.279, 13.236], [-2.561, -3.368, 13.193], [-2.955, -1.265, 16.044], [-4.717, 2.338, 16.085], [-5.632, -4.824, 16.092], [-7.444, -1.314, 16.071], [-8.31, -8.471, 16.041], [-10.19, -4.864, 16.06], [-6.593, -12.067, 16.082], [-7.117, 1.146, 17.532], [-2.589, 1.139, 17.594], [-3.493, -6.044, 17.577], [-5.284, -2.423, 17.614], [-6.2, -9.641, 17.589], [-8.008, -6.03, 17.537], [-10.708, -9.61, 17.557], [-4.686, 0.113, 20.046], [-0.171, 0.113, 20.046], [-7.396, -3.481, 20.046], [-2.88, -3.481, 20.046], [-10.104, -7.074, 20.046], [-5.59, -7.074, 20.046], [-8.298, -10.668, 20.046], [-2.58, -1.085, 21.557], [-4.386, 2.508, 21.557], [-5.288, -4.679, 21.557], [-7.094, -1.085, 21.557], [-7.998, -8.272, 21.557], [-9.804, -4.679, 21.557], [-6.192, -11.866, 21.557], [-6.794, 1.31, 23.828], [-2.278, 1.31, 23.828], [-3.182, -5.877, 23.828], [-4.988, -2.283, 23.828], [-5.89, -9.47, 23.828], [-7.696, -5.877, 23.828], [-10.406, -9.47, 23.828], [-4.686, 0.113, 25.338], [-0.171, 0.113, 25.338], [-7.396, -3.481, 25.338], [-2.88, -3.481, 25.338], [-10.104, -7.074, 25.338], [-5.59, -7.074, 25.338], [-8.298, -10.668, 25.338]]}, "structure_relaxed_by_DFT": {"cell_angstrom": [[-6.321, 3.593, 0.0], [-6.321, -14.374, 0.0], [0.0, 0.0, 30.838]], "elements": ["O", "O", "O", "O", "O", "O", "O", "O", "O", "O", "Zr", "Zr", "Zr", "Zr", "Zr", "Zr", "Zr", "Zr", "Zr", "Zr", "O", "O", "O", "O", "O", "O", "O", "O", "O", "O", "O", "O", "O", "O", "O", "O", "O", "O", "O", "O", "Zr", "Zr", "Zr", "Zr", "Zr", "Zr", "Zr", "Zr", "Zr", "Zr", "O", "O", "O", "O", "O", "O", "O", "O", "O", "O", "O", "O", "O", "O", "O", "O", "O", "O", "O", "O", "Zr", "Zr", "Zr", "Zr", "Zr", "Zr", "Zr", "Zr", "Zr", "Zr", "O", "O", "O", "O", "O", "O", "O", "O", "O", "O", "Sb", "Sb", "Sb", "Sb", "Sb", "Sb", "Sb", "Sb", "Sb", "Sb", "Sb", "Sb", "Sb", "Sb", "Sb", "Sb", "Sb", "Sb", "Sb", "Sb", "Sb", "Sb", "Sb", "Sb", "Sb", "Sb", "Sb", "Sb", "Sb", "Sb", "Sb", "Sb", "Sb", "Sb", "Sb", "Sb", "Sb", "Sb", "Sb", "Sb", "Sb", "Sb"], "positions_angstrom": [[-7.342, -8.796, 5.5], [-7.342, -5.202, 5.5], [-7.342, -1.609, 5.5], [-7.342, -12.389, 5.5], [-1.021, -1.609, 5.5], [-10.836, -10.736, 5.751], [-10.836, -7.143, 5.751], [-4.515, -7.143, 5.751], [-4.515, 0.044, 5.751], [-4.515, -3.549, 5.751], [-11.81, -8.908, 6.36], [-5.489, -8.908, 6.36], [-5.489, -5.314, 6.36], [-5.489, 1.873, 6.36], [-5.489, -1.721, 6.36], [-8.568, -10.854, 6.455], [-8.568, -7.261, 6.455], [-8.568, -3.668, 6.455], [-2.247, -0.074, 6.455], [-2.247, -3.668, 6.455], [-9.403, -8.99, 7.049], [-9.403, -5.397, 7.049], [-3.082, -5.397, 7.049], [-9.403, -12.584, 7.049], [-3.082, -1.803, 7.049], [-6.687, -10.671, 7.276], [-6.687, -7.078, 7.276], [-6.687, -3.484, 7.276], [-0.366, 0.109, 7.276], [-6.687, 0.109, 7.276], [-11.578, -8.886, 8.438], [-5.256, -8.886, 8.438], [-5.256, -5.293, 8.438], [-5.256, 1.894, 8.438], [-5.256, -1.7, 8.438], [-8.82, -10.78, 8.737], [-8.82, -7.187, 8.737], [-8.82, -3.594, 8.737], [-2.499, 0.0, 8.737], [-2.499, -3.594, 8.737], [-9.674, -8.984, 9.327], [-9.674, -5.39, 9.327], [-3.353, -5.39, 9.327], [-3.353, 1.797, 9.327], [-3.353, -1.797, 9.327], [-6.514, -10.78, 9.327], [-6.514, -7.187, 9.327], [-6.514, -3.594, 9.327], [-0.192, 0.0, 9.327], [-6.514, 0.0, 9.327], [-7.391, -8.989, 9.936], [-7.401, -5.384, 9.943], [-7.399, -1.796, 9.92], [-7.409, -12.571, 9.93], [-1.072, -1.794, 9.949], [-10.945, -10.673, 10.221], [-10.934, -7.1, 10.206], [-4.63, -7.081, 10.215], [-4.624, 0.092, 10.206], [-4.613, -3.5, 10.215], [-9.489, -8.87, 11.394], [-9.529, -5.27, 11.367], [-3.177, -5.293, 11.389], [-9.534, -12.48, 11.372], [-3.19, -1.673, 11.38], [-6.762, -10.798, 11.621], [-6.82, -7.199, 11.621], [-6.782, -3.584, 11.625], [-0.485, 0.015, 11.636], [-6.791, -0.024, 11.616], [-7.601, -9.072, 12.223], [-7.648, -5.443, 12.204], [-7.637, -1.866, 12.255], [-7.68, -12.623, 12.234], [-1.292, -1.867, 12.195], [-10.726, -10.715, 12.296], [-10.718, -7.131, 12.285], [-4.4, -7.133, 12.288], [-4.41, 0.048, 12.282], [-4.398, -3.53, 12.29], [-11.625, -8.951, 12.916], [-5.387, -8.95, 12.891], [-5.36, -5.368, 12.86], [-5.404, 1.821, 12.861], [-5.342, -1.762, 12.914], [-8.847, -10.671, 13.139], [-8.896, -6.929, 13.183], [-8.86, -3.447, 13.162], [-2.572, 0.22, 13.178], [-2.55, -3.409, 13.159], [-2.988, -1.272, 16.016], [-4.728, 2.322, 16.037], [-5.677, -4.835, 16.063], [-7.466, -1.325, 15.962], [-8.321, -8.48, 15.97], [-10.205, -4.889, 16.012], [-6.621, -12.07, 16.023], [-7.159, 1.105, 17.462], [-2.624, 1.119, 17.562], [-3.529, -6.064, 17.505], [-5.354, -2.433, 17.562], [-6.245, -9.662, 17.539], [-8.058, -6.071, 17.503], [-10.756, -9.624, 17.492], [-4.666, 0.127, 19.932], [-0.151, 0.127, 19.932], [-7.375, -3.467, 19.932], [-2.86, -3.467, 19.932], [-10.084, -7.06, 19.932], [-5.569, -7.06, 19.932], [-8.278, -10.654, 19.932], [-2.559, -1.071, 21.442], [-4.365, 2.522, 21.442], [-5.268, -4.665, 21.442], [-7.074, -1.071, 21.442], [-7.977, -8.258, 21.442], [-9.783, -4.665, 21.442], [-6.171, -11.852, 21.442], [-6.773, 1.324, 23.713], [-2.258, 1.324, 23.713], [-3.161, -5.862, 23.713], [-4.967, -2.269, 23.713], [-5.87, -9.456, 23.713], [-7.676, -5.862, 23.713], [-10.385, -9.456, 23.713], [-4.666, 0.127, 25.223], [-0.151, 0.127, 25.223], [-7.375, -3.467, 25.223], [-2.86, -3.467, 25.223], [-10.084, -7.06, 25.223], [-5.569, -7.06, 25.223], [-8.278, -10.654, 25.223]]}, "run_times": ["search of a film's placings with PET-MAD (132 atoms): 114 s on 16 vCPUs (AMD EPYC).", "r²SCAN+rVV10 relaxation of a slab, 5 runs (42 to 132 atoms): 28 to 384 s each on 16 vCPUs (AMD EPYC).", "r²SCAN+rVV10 levels of a slab (132 atoms): 91 s on 16 vCPUs (AMD EPYC)."]}